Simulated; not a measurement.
{"formula": "Cs2Bi3", "space_group": "Fmmm", "property": "plasma frequency and Fermi velocity", "method": {"name": "r²SCAN+rVV10", "program": "The DFT code and BoltzTraP2 26.3.1", "known_error": "In our tests on 28 metals, its plasma frequencies missed the measured ones by 13% in the median and were mostly too high, most of all in the magnets Fe and FeSn, at 1.7 and 2.6 times the measured."}, "notes": ["BoltzTraP2 interpolated the bands from 1434 irreducible k-points. The sums over the Fermi surface are at 300 K, without spin–orbit coupling. The plasma frequency is Drude's, unscreened. All electrons are taken to have one mean free path λ, which isn't calculated. Correlations that make electrons heavier are left out."], "caution": "Some of these results are doubtful; see the notes after them.", "values": {"plasma_frequency_eV": 0.47, "rms_fermi_velocity_1e5_m_per_s": 3.05, "resistivity_times_mean_free_path_1e-16_ohm_m2": 705, "lowest_plasma_frequency_eV": 0.32, "highest_plasma_frequency_eV": 0.67, "resistivity_times_mean_free_path_along_best_axis_1e-16_ohm_m2": 373, "resistivity_times_mean_free_path_along_worst_axis_1e-16_ohm_m2": null}, "structure": {"cell": {"a": 9.109, "b": 12.285, "c": 16.54}, "sites": [["Cs", "8f", 0.25, 0.25, 0.25], ["Cs", "8h", 0, 0.2258, 0], ["Bi", "8i", 0, 0, 0.1765], ["Bi", "16n", 0.287, 0, 0.0897]], "relaxed_in": "r²SCAN+rVV10", "starting_structure": "a calculated one, made by putting other elements into a structure from the Materials Project or the Crystallography Open Database and relaxing it with the learned potential PET-OMat"}, "ground_state": {"method": "r²SCAN+rVV10", "program": "dft", "energy_above_hull_meV_per_atom": 18, "magnetic_order": "none"}, "notes_on_the_results": {"notes": ["The plasma frequency is 0.67 eV along a, 0.32 along c and 0.32 along b, with a root mean square of 0.47. On their own k-mesh, these sums have 0.042 states per eV and atom at the Fermi level.", "The resistivity times λ is 373 × 10⁻¹⁶ Ω m² along a, 1200 along c and 1400 along b, with a harmonic mean of 705. A product of over 999 isn't given as a value, since it is only rough, and the k-mesh's noise can make it far too low.", "In this method it has few carriers, whose number rests on a slight overlap of the bands, so these figures are only rough.", "The remaining notes are on the crystal's structure and ground state.", "The ground state's bands, in r²SCAN+rVV10, touch or overlap only slightly, and that functional can close a real gap.", "Spin–orbit coupling takes the ground state's density of states at the Fermi level from 0.05 to 0.07 per eV per atom."]}, "run_times": {"this_property": ["r²SCAN+rVV10 single point with band energies, 9 runs (10 atoms, 5×5×5 k-mesh): from 15 s (bands at 40 k-points) to 1.9 min (bands at 1,434 k-points) on 16 vCPUs, summing to 6.3 min.", "BoltzTraP2, band interpolation and Boltzmann transport, 5 runs (10 atoms, 4 bands): from 2 s (97 irreducible k-points) to 15 s (1,434 irreducible k-points) on 4 vCPUs (AMD EPYC), summing to 29 s.", "Together these used 1.7 vCPU-hours."]}}